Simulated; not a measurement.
{"formula": "SrMoO4", "space_group": "I4_1/a", "property": "relaxed structure and ground state", "method": {"name": "rev-vdW-DF2", "program": "VASP 6.6.1", "in_general": "The crystal is relaxed with density functional theory in VASP, a plane-wave PAW code, using rev-vdW-DF2, a nonlocal van der Waals functional, with spin. DFT starts from a learned potential's guess (PET-MAD or PET-OMat) where that lies near the starting structure, and from the starting structure too where the guess goes far. A few collinear magnetic orders are tried wherever a moment survives, and the relaxation keeps the starting symmetry unless such an order lowers it. All this is at 0 K, for perfectly ordered crystals, without zero-point energy, spin–orbit coupling or a Hubbard U. VASP gives the energies, forces and stresses, and our own optimiser moves the atoms and the cell, with the stress corrected for the finite cutoff."}, "structure": {"origin_choice": 2, "cell": {"a": 5.412, "c": 12.014}, "sites": [["Sr", "4a", 0, 0.25, 0.125], ["Mo", "4b", 0, 0.25, 0.625], ["O", "16f", 0.1385, 0.0122, 0.7068]], "relaxed_in": "rev-vdW-DF2", "starting_structure": "a measured one from the Crystallography Open Database", "before_relaxation": {"space_group": "I4_1/a", "origin_choice": 2, "cell": {"a": 5.395, "c": 12.026}, "sites": [["Sr", "4a", 0, 0.25, 0.125], ["Mo", "4b", 0, 0.25, 0.625], ["O", "16f", 0.1354, 0.0127, 0.7067]]}}, "values": {"volume_Å3_per_atom": 14.66, "density_g_per_cm3": 4.67, "formation_energy_eV_per_atom": -2.722, "band_gap_eV": 3.66, "least_direct_gap_eV": 3.66, "magnetic_order": "none"}, "measured": ["Measured at an unlisted temperature: a = 5.395 Å and c = 12.026 Å (Bernuy-Lopez et al., Chemistry of Materials, 2007; COD 4001303). The relaxed volume is 0.5% larger. In the measured cell, the relaxed fractional coordinates put every atom within 0.02 Å of its measured place."], "notes_on_the_results": {"notes": ["Relaxed SrMoO₄: space group I4_1/a, 12 atoms in the primitive cell, 14.66 Å³ per atom, 4.67 g/cm³", "Neighbours: Sr has 8 O (4 at 2.58 and 4 at 2.61 Å) [SrO₈ triangular dodecahedron]. Mo has 4 O at 1.78 Å [MoO₄ tetrahedron]. O has 1 Mo at 1.78 Å and 2 Sr at 2.58 and 2.61 Å. The shortest Sr–Mo distance is 3.83 Å.", "Formation energy: −2.722 eV per atom, from fcc Sr (space group Fm-3m), bcc Mo (space group Im-3m) and O₂ molecules.", "Magnetism: no moments survive from a start with parallel spins.", "Band gap (rev-vdW-DF2): 3.66 eV, direct, at Γ."]}, "run_times": {"this_calculation": ["VASP, rev-vdW-DF2 single point, 2 runs (12 atoms): 41 s (32 k-points, spin-polarised, light settings) and 69 s (128 k-points) on 16 vCPUs (Intel Xeon).", "The learned potential PET-OMat, finite-difference Hessian to precondition DFT's relaxation (12 atoms): 8 s on 4 vCPUs (AMD EPYC).", "VASP, rev-vdW-DF2 relaxation (12 atoms, 32 k-points, 3 steps): 74 s on 16 vCPUs (AMD EPYC).", "VASP, rev-vdW-DF2 single point with band energies (12 atoms, 75 k-points, bands at 52 k-points): 93 s on 16 vCPUs (AMD EPYC).", "Together these used 74 vCPU-minutes."]}}